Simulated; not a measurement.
{"step": "SiH2I* → SiH2* + I*", "face": "C54-TiSi₂(131)", "about": "Part of a network of reactions for the thermal atomic layer deposition of TiSi2 on itself. The slab was cut from the crystal at rev-vdW-DF2's lattice (a = 4.805, b = 8.267, c = 8.541 Å), and is 7.5 Å thick, with its lowest 50% of atoms held and Si and Ti outermost. In rev-vdW-DF2 its surface energy is 10% above that of the lowest face that was tried, (111), at chemical potentials midway between those of the film's equilibria with its two neighbouring solids. In rev-vdW-DF2's tests of this slab with Cl, CO and an adatom, a finer k-mesh than the energies' moved an energy of adsorption by up to 0.01 eV (0.8%), a wider cell (where the site was the same) by 0.008 eV (0.5%), and more held layers by 0.01 eV (0.7%), where the percentages are of those energies' mean size. By rev-vdW-DF2's static energies this ending would take up more Si even at the film's Si-poor limit, so a lone fragment here binds to a face that would probably be partly covered. The film is taken to be this form of the crystal, though it may grow in another, or be amorphous.", "method": "Plane-wave PAW DFT in our DFT code. rev-vdW-DF2 made the structures and vibrations, from starts that learned potentials proposed, and r²SCAN+rVV10, optB88-vdW and RPBE are single points on those structures. optB88-vdW is close kin to rev-vdW-DF2, so their agreement shows little, and RPBE has no dispersion, so it binds large fragments too weakly. A star marks what is adsorbed. Each fragment is alone in its cell on a clean face, where a film that grows is crowded and rough. Energies are electronic, with no zero-point energy unless they say so. The slab is Ti24Si48, with its lowest 36 atoms held, in a cell of 1.11 nm² by 25 Å, with a dipole correction. Its k-mesh is 2×2 shifted for structures and 3×3 shifted for energies, which are extrapolated from a Gaussian smearing of 0.2 eV. Each energy had a search for lower electronic states. rev-vdW-DF2's also tested for a magnet, and the other methods have spin only where it found one. Wavenumbers are with the slab held still, so by the reduced mass the stretch of a bond to one of its atoms is too low, by up to about half where that atom is much the lighter. Reactants and products are each at their lowest found, and apart, from runs that aren't among those timed here. Atoms count as bonded within 1.22 times the sum of their covalent radii plus 0.1 Å, and hollows of different stacking aren't told apart.", "search": "The learned potential PET-MAD began 18 scans and 40 guesses with the bonds half made, and refined the lowest, which it also tried at 24 other places. Another learned potential climbed from 32 copies of the lowest tops. DFT tried 3 of the lowest paths, and a lower one may exist. Moves between sites and conformers are taken to be faster than the step. One calculator jumped between all these structures, which is the likely cause of any warning on its trajectory's energy.", "known_errors": ["Against 15 barriers of small molecules on Ru, Rh, Ir and NiAl, derived from measurements (three are those of functionals that match molecular beams, one of them RPBE), the mean absolute error was 0.41 eV (46% of the mean size) in rev-vdW-DF2, 0.50 (55%) in r²SCAN+rVV10, 0.35 (39%) in optB88-vdW and 0.16 (18%) in RPBE. On average rev-vdW-DF2 put the 7 from the gas 0.56 eV (77%) too low, the 5 splittings on the surface 0.29 eV (31%) too low and the 3 recombinations 0.28 eV (22%) too high. In rev-vdW-DF2, 29 differences between them of over 0.2 eV (0.87 on average) were 58% off, and 86% had the right sign. So rev-vdW-DF2 missed our pass mark (0.2 eV and 25%, with differences under 50% off and 85% right in sign). RPBE met it. Trends between faces are barely tested. No measured case had a halogen, a precursor or a large ligand, or was on Mo or a silicide.", "A random 162 steps were searched again on PET-MAD alone, about three times as hard and from another seed. In rev-vdW-DF2 its top was over 0.1 eV lower (about 14% of a typical barrier) in 24, and that much higher in 11. Only 10 of the lower ones were converged saddles that lead to the products, and those were at most 0.5 eV lower.", "As a test of the program alone, VASP made r²SCAN+rVV10 single points on the same structures for 1099 steps of smaller fragments without spin. Its barriers differed from our DFT code's by a mean 0.004 eV (0.6% of their mean size), and by at most 0.03."], "outcome": "In DFT a rough band between a minimum of the reactants and one of the products showed no saddle above both, so the top is the highest minimum on it.", "top_above_the_reactants_eV": {"rev-vdW-DF2": 0.0, "r²SCAN+rVV10": 0.0, "optB88-vdW": 0.0, "RPBE": 0.0, "range": "0.00 eV, of values near zero (0.00 eV without RPBE)"}, "reaction_energy_eV": {"rev-vdW-DF2": -0.71, "r²SCAN+rVV10": -0.92, "optB88-vdW": -0.72, "RPBE": -0.81, "range": "0.21 eV, 27% of their mean size (0.21 eV without RPBE)", "signs": "agree"}, "rates": {"about": "By transition-state theory, at kT/h over the highest in free energy of the top and the two sides, with no tunnelling, diffusion or count of equivalent paths. Where two fragments meet, a constant is per site, and is to be multiplied by both coverages. The adsorbate's atoms vibrate harmonically on a rigid slab, with imaginary modes and those under 50 cm⁻¹ raised to that, which understates the entropy of what is loosely bound.", "°C": [200, 300, 400], "forward": "In every method its free energy only falls, so it's at the theory's ceiling of kT/h, about 1e13 per s.", "backward": {"rev-vdW-DF2_zero_point_change_to_the_top_eV": 0.01, "rev-vdW-DF2_prefactor_over_the_top_at_300_°C_per_s": "4.1e+13", "log10_rate_constant_per_s": {"rev-vdW-DF2": [5.8, 7.2, 8.2], "r²SCAN+rVV10": [3.6, 5.4, 6.7], "optB88-vdW": [5.7, 7.1, 8.2], "RPBE": [4.7, 6.3, 7.5], "range": [2.2, 1.8, 1.5], "range_without_RPBE": [2.2, 1.8, 1.5]}}}, "in_rev-vdW-DF2": {"apart": {"SiH2I*": "Si to 2 Ti; H to 1 Ti; I to 1 Ti", "I*": "I to 1 Ti", "SiH2*": "Si to 3 Si and 2 Ti; H to 1 Ti"}, "along_the_path": {"before": {"eV_against_the_top_on_the_structures_mesh": 0.0, "parting_Si1–I4_Å": 2.92, "bonded": "Si to 2 Ti; H to 1 Ti; I to 1 Ti"}, "top": {"eV_against_the_top_on_the_structures_mesh": 0.0, "parting_Si1–I4_Å": 2.92, "bonded": "Si to 2 Ti; H to 1 Ti; I to 1 Ti"}, "after": {"eV_against_the_top_on_the_structures_mesh": -0.26, "parting_Si1–I4_Å": 4.83, "bonded": "Si to 1 Si and 2 Ti; H to 1 Ti; I to 1 Ti"}}, "at_the_top": {"bonds_to_the_slab_Å": {"Si1–Ti(s)": [2.53, 2.73], "H2–Ti(s)": [1.95], "I4–Ti(s)": [2.81]}, "own_bonds_Å": {"Si1–H2": 1.6, "Si1–H3": 1.5, "Si1–I4": 2.92}, "bader_charge_e": -0.69, "bader_charges_e": {"Si1": 1.06, "H2": -0.67, "H3": -0.62, "I4": -0.47}, "work_function_eV": {"clean": 4.38, "with_it": 4.7}, "d_band_centre_of_the_bonded_atoms_when_clean_eV": 1.04, "largest_move_of_a_slab_atom_Å": 0.14, "wavenumbers_cm-1": "42 47 68 106 193 259 446 555 634 1214 1606 2092", "structure_Å": "Si1 0.00 0.00 1.68; H2 -0.32 1.56 1.83; H3 0.56 -0.15 3.06; I4 -2.73 -0.48 2.57; Ti(s) 0.69 -0.85 -0.60; Ti(s) -0.23 2.11 -0.04; Ti(s) -3.83 -1.10 0.06"}}, "notes": ["Another path has a saddle in rev-vdW-DF2, at +0.46 eV from this top."], "run_times": ["a search for a fragment's poses with the learned potential PET-MAD (76 atoms): 118 s on 16 vCPUs (AMD EPYC).", "a search for a step's saddles with the learned potential PET-MAD (76 atoms): 747 s on 16 vCPUs (AMD EPYC).", "rev-vdW-DF2 search for a saddle and its ends in our DFT code, with the learned potential PET-MAD choosing the steps (76 atoms): 906 s on 16 vCPUs (AMD EPYC).", "rev-vdW-DF2 relaxation of a slab in our DFT code (72 atoms): 31 s on 16 vCPUs (AMD EPYC).", "rev-vdW-DF2 single point on a slab in our DFT code, with a search for lower electronic states, 3 runs (72 to 76 atoms): 14 to 344 s each on 16 vCPUs (AMD EPYC).", "r²SCAN+rVV10 single point on a slab in our DFT code, with a search for lower electronic states, 2 runs (72 to 76 atoms): 104 to 194 s each on 16 vCPUs (AMD EPYC).", "optB88-vdW single point on a slab in our DFT code, with a search for lower electronic states, 2 runs (72 to 76 atoms): 31 to 52 s each on 16 vCPUs (AMD EPYC, Intel Xeon).", "RPBE single point on a slab in our DFT code, with a search for lower electronic states, 2 runs (72 to 76 atoms): 23 to 40 s each on 16 vCPUs (AMD EPYC, Intel Xeon).", "searches for saddles and their ends with a learned potential, and not DFT (76 atoms): 25 s on one shared H100.", "rev-vdW-DF2 force constants of an adsorbate by finite differences in our DFT code (76 atoms): 237 s on 16 vCPUs (AMD EPYC)."]}